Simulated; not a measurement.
{"formula": "AuGeF6", "space_group": "P-1", "property": "band gap", "method": {"name": "HSE06, without phonons or spin–orbit coupling, but for the values that name the coupling", "program": "dft", "known_error": "We have no test on such magnets, and in our tests on 44 magnetic insulators of 3d metals HSE06 missed the measured gap by 0.7 eV on average."}, "notes": ["Whether the gap is direct is judged in the zone of the magnetic cell, which is twice as large as the crystal's primitive cell and folds its bands.", "That is with the moments along c, and is only an estimate, since a magnet's band edges may be other states in the two methods.", "The remaining notes are on the crystal's structure and ground state.", "r²SCAN+rVV10 can choose the wrong magnetic order, or give one to a crystal that really has none."], "structure": {"cell": {"a": 4.89, "b": 5.039, "c": 5.246, "alpha": 112.45, "beta": 91.29, "gamma": 117.49}, "sites": [["Au", "1a", 0, 0, 0], ["Ge", "1f", 0.5, 0, 0.5], ["F", "2i", 0.1396, 0.6318, 0.3044], ["F", "2i", 0.2952, 0.1719, 0.7411], ["F", "2i", 0.4416, 0.181, 0.2735]], "relaxed_in": "r²SCAN+rVV10", "starting_structure": "a calculated one from the Alexandria database"}, "values": {"band_gap_eV": 3.18, "gap_type": "indirect", "least_direct_gap_eV": 3.22, "band_gap_with_spin_orbit_eV": 3.03, "sizes_of_the_largest_moments_within_atomic_spheres_μB": {"Au": 0.65}}, "ground_state": {"method": "r²SCAN+rVV10", "program": "dft", "energy_above_hull_meV_per_atom": 0, "band_gap_eV": 1.58, "band_gap_with_spin_orbit_eV": 1.43, "magnetic_order": "antiferromagnetic"}, "notes_on_the_results": {"notes": ["The gap with spin–orbit coupling is HSE06's, less the 0.15 eV that the coupling takes from the gap in r²SCAN+rVV10 on this structure."]}, "run_times": {"this_property": ["HSE06 single point with band energies (16 atoms, 40 k-points, bands at 6 k-points, spin-polarised): 71 s on 16 vCPUs (AMD EPYC)."]}}